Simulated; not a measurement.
{"step": "OH* → H* + O*", "face": "NiAl(100)", "about": "Part of a network of reactions for the thermal atomic layer deposition of NiAl on itself. The slab was cut from the crystal at rev-vdW-DF2's lattice (a = 2.881 Å), and is 8.6 Å thick, with its lowest 57% of atoms held and Al outermost. In rev-vdW-DF2 its surface energy is 26% above that of the lowest face that was tried, (110), at chemical potentials midway between those of the film's equilibria with its two neighbouring solids. In rev-vdW-DF2's tests of this slab with Cl, CO and an adatom, a finer k-mesh than the energies' moved an energy of adsorption by up to 0.02 eV (1.4%), a wider cell (where the site was the same) by 0.007 eV (0.4%), and more held layers by 0.03 eV (1.9%), where the percentages are of those energies' mean size.", "method": "Plane-wave PAW DFT in our DFT code. rev-vdW-DF2 made the structures and vibrations, from starts that learned potentials proposed, and r²SCAN+rVV10, optB88-vdW and RPBE are single points on those structures. optB88-vdW is close kin to rev-vdW-DF2, so their agreement shows little, and RPBE has no dispersion, so it binds large fragments too weakly. A star marks what is adsorbed. Each fragment is alone in its cell on a clean face, where a film that grows is crowded and rough. Energies are electronic, with no zero-point energy unless they say so. The slab is Al48Ni36, with its lowest 48 atoms held, in a cell of 1.00 nm² by 25 Å, with a dipole correction. Its k-mesh is 2×2 shifted for structures and 3×3 shifted for energies, which are extrapolated from a Gaussian smearing of 0.2 eV. Each energy had a search for lower electronic states. rev-vdW-DF2's also tested for a magnet, and the other methods have spin only where it found one. Wavenumbers are with the slab held still, so by the reduced mass the stretch of a bond to one of its atoms is too low, by up to about half where that atom is much the lighter. Reactants and products are each at their lowest found, and apart, from runs that aren't among those timed here. Atoms count as bonded within 1.22 times the sum of their covalent radii plus 0.1 Å, and hollows of different stacking aren't told apart.", "search": "The learned potential PET-MAD began 18 scans and 40 guesses with the bonds half made, and refined the lowest, which it also tried at 24 other places. Another learned potential climbed from 32 copies of the lowest tops. DFT tried 1 of the lowest paths, and a lower one may exist. Moves between sites and conformers are taken to be faster than the step. One calculator jumped between all these structures, which is the likely cause of any warning on its trajectory's energy.", "known_errors": ["Against 15 barriers of small molecules on Ru, Rh, Ir and NiAl, derived from measurements (three are those of functionals that match molecular beams, one of them RPBE), the mean absolute error was 0.41 eV (46% of the mean size) in rev-vdW-DF2, 0.50 (55%) in r²SCAN+rVV10, 0.35 (39%) in optB88-vdW and 0.16 (18%) in RPBE. On average rev-vdW-DF2 put the 7 from the gas 0.56 eV (77%) too low, the 5 splittings on the surface 0.29 eV (31%) too low and the 3 recombinations 0.28 eV (22%) too high. In rev-vdW-DF2, 29 differences between them of over 0.2 eV (0.87 on average) were 58% off, and 86% had the right sign. So rev-vdW-DF2 missed our pass mark (0.2 eV and 25%, with differences under 50% off and 85% right in sign). RPBE met it. Trends between faces are barely tested. No measured case had a halogen, a precursor or a large ligand, or was on Mo or a silicide.", "A random 162 steps were searched again on PET-MAD alone, about three times as hard and from another seed. In rev-vdW-DF2 its top was over 0.1 eV lower (about 14% of a typical barrier) in 24, and that much higher in 11. Only 10 of the lower ones were converged saddles that lead to the products, and those were at most 0.5 eV lower.", "As a test of the program alone, VASP made r²SCAN+rVV10 single points on the same structures for 1099 steps of smaller fragments without spin. Its barriers differed from our DFT code's by a mean 0.004 eV (0.6% of their mean size), and by at most 0.03."], "outcome": "The top is a saddle that was converged on DFT's forces, with a negative curvature along its mode. DFT relaxations from its two sides gave the structures before and after it. Those could stop at 0.05 eV/Å, so either may be a shelf and no true minimum.", "top_above_the_reactants_eV": {"rev-vdW-DF2": 0.76, "r²SCAN+rVV10": 0.86, "optB88-vdW": 0.74, "RPBE": 0.82, "range": "0.12 eV, 15% of their mean size (0.12 eV without RPBE)"}, "reaction_energy_eV": {"rev-vdW-DF2": -0.44, "r²SCAN+rVV10": -0.39, "optB88-vdW": -0.58, "RPBE": -0.39, "range": "0.19 eV, 42% of their mean size (0.19 eV without RPBE)", "signs": "agree"}, "rates": {"about": "By transition-state theory, at kT/h over the highest in free energy of the top and the two sides, with no tunnelling, diffusion or count of equivalent paths. Where two fragments meet, a constant is per site, and is to be multiplied by both coverages. The adsorbate's atoms vibrate harmonically on a rigid slab, with imaginary modes and those under 50 cm⁻¹ raised to that, which understates the entropy of what is loosely bound.", "°C": [200, 300, 400], "forward": {"rev-vdW-DF2_zero_point_change_to_the_top_eV": -0.19, "rev-vdW-DF2_prefactor_over_the_top_at_300_°C_per_s": "5.6e+12", "log10_rate_constant_per_s": {"rev-vdW-DF2": [6.6, 7.7, 8.5], "r²SCAN+rVV10": [5.5, 6.8, 7.8], "optB88-vdW": [6.8, 7.9, 8.7], "RPBE": [6.0, 7.2, 8.1], "range": [1.3, 1.1, 0.9], "range_without_RPBE": [1.3, 1.1, 0.9]}}, "backward": {"rev-vdW-DF2_zero_point_change_to_the_top_eV": -0.07, "rev-vdW-DF2_prefactor_over_the_top_at_300_°C_per_s": "5.8e+12", "log10_rate_constant_per_s": {"rev-vdW-DF2": [0.7, 2.8, 4.3], "r²SCAN+rVV10": [0.2, 2.4, 4.0], "optB88-vdW": [-0.6, 1.8, 3.4], "RPBE": [0.6, 2.8, 4.3], "range": [1.3, 1.0, 0.9], "range_without_RPBE": [1.3, 1.0, 0.9]}}}, "in_rev-vdW-DF2": {"apart": {"OH*": "O to 2 Al", "H*": "H to 1 Al", "O*": "O to 2 Al"}, "along_the_path": {"before": {"eV_against_the_top_on_the_structures_mesh": -0.76, "parting_O1–H2_Å": 0.98, "bonded": "O to 2 Al"}, "top": {"eV_against_the_top_on_the_structures_mesh": 0.0, "parting_O1–H2_Å": 1.42, "bonded": "O to 2 Al"}, "after": {"eV_against_the_top_on_the_structures_mesh": -1.03, "parting_O1–H2_Å": 2.86, "bonded": "O to 2 Al; H to 2 Al"}}, "at_the_top": {"bonds_to_the_slab_Å": {"O1–Al(s)": [1.83, 1.83]}, "bader_charge_e": -1.81, "bader_charges_e": {"O1": -1.52, "H2": -0.28}, "work_function_eV": {"clean": 4.22, "with_it": 4.35}, "largest_move_of_a_slab_atom_Å": 0.25, "wavenumbers_cm-1": "1405i 259 437 499 663 896", "structure_Å": "O1 0.00 0.00 1.26; H2 1.18 -0.79 1.19; Al(s) -1.03 -0.91 0.06; Al(s) 0.44 1.30 0.06"}}, "run_times": ["a search for a fragment's poses with the learned potential PET-MAD (86 atoms): 81 s on 16 vCPUs (AMD EPYC).", "a search for a step's saddles with the learned potential PET-MAD (86 atoms): 794 s on 16 vCPUs (AMD EPYC).", "rev-vdW-DF2 search for a saddle and its ends in our DFT code, with the learned potential PET-MAD choosing the steps (86 atoms): 253 s on 16 vCPUs (AMD EPYC).", "rev-vdW-DF2 relaxation of a slab in our DFT code (84 atoms): 53 s on 16 vCPUs (Intel Xeon).", "rev-vdW-DF2 single point on a slab in our DFT code, with a search for lower electronic states, 3 runs (84 to 86 atoms): 25 to 516 s each on 16 vCPUs (AMD EPYC, Intel Xeon).", "r²SCAN+rVV10 single point on a slab in our DFT code, with a search for lower electronic states, 2 runs (84 to 86 atoms): 214 to 297 s each on 16 vCPUs (Intel Xeon).", "optB88-vdW single point on a slab in our DFT code, with a search for lower electronic states, 2 runs (84 to 86 atoms): 37 to 97 s each on 16 vCPUs (AMD EPYC, Intel Xeon).", "RPBE single point on a slab in our DFT code, with a search for lower electronic states, 2 runs (84 to 86 atoms): 58 s each on 16 vCPUs (Intel Xeon).", "searches for saddles and their ends with a learned potential, and not DFT (86 atoms): 4 s on one shared H100.", "rev-vdW-DF2 force constants of an adsorbate by finite differences in our DFT code (86 atoms): 254 s on 16 vCPUs (Intel Xeon)."]}